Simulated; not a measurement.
{"formula": "Fr2CrSe2", "space_group": "Ibam", "property": "band gap", "method": {"name": "HSE06, without phonons or spin–orbit coupling, but for the values that name the coupling", "program": "dft", "known_error": "In our tests on 44 magnetic insulators of 3d metals, HSE06 missed the measured gap, mostly an edge of absorption, by 0.7 eV on average, and was usually too wide."}, "notes": ["HSE06's band edges were sought on its k-mesh, at points where the ground state's bands lie at or near their edges, and where its own levels pointed to a narrower gap. So a place that symmetry doesn't fix is usually taken from those bands, and is only rough.", "HSE06 can open a false gap in a magnetic chalcogenide, pnictide or intermetallic compound of V, Cr, Fe, Co or Ni that is really a metal, or make a real gap far too wide: in one of our tests three times the measured one.", "That is with the moments along c, and is only an estimate, since a magnet's band edges may be other states in the two methods.", "Coordinates of k are in the reciprocal axes of the conventional cell.", "The remaining notes are on the crystal's structure and ground state.", "Nearly all the compounds of Fr from which the hull is built are copies of like elements' compounds, so a missing competing phase is likelier than usual.", "r²SCAN+rVV10 can choose the wrong magnetic order, or give one to a crystal that really has none."], "structure": {"cell": {"a": 7.405, "b": 14.822, "c": 6.746}, "sites": [["Fr", "8j", 0.1567, 0.3532, 0], ["Cr", "4a", 0, 0, 0.25], ["Se", "8j", 0.1484, 0.1039, 0]], "relaxed_in": "r²SCAN+rVV10", "starting_structure": "a guess, made by putting other elements into another crystal's structure, with its cell estimated from like compounds, by learned potentials and a fit to DFT's volumes"}, "values": {"band_gap_eV": 2.17, "gap_type": "indirect, but nearly direct", "valence_top_at": "near k = (0, 0, 0.55)", "conduction_bottom_at": "near k = (0.33, 1, 0)", "least_direct_gap_eV": 2.19, "least_direct_gap_at": "near k = (0.33, 1, 0)", "band_gap_with_spin_orbit_eV": 2.16}, "ground_state": {"method": "r²SCAN+rVV10", "program": "dft", "energy_above_hull_meV_per_atom": 9, "band_gap_eV": 0.77, "band_gap_with_spin_orbit_eV": 0.76, "magnetic_order": "antiferromagnetic"}, "notes_on_the_results": {"notes": ["The gap with spin–orbit coupling is HSE06's, less the 0.01 eV that the coupling takes from the gap in r²SCAN+rVV10 on this structure."]}, "run_times": {"this_property": ["HSE06 single point with band energies (10 atoms, 16 k-points, bands at 9 k-points, spin-polarised): 81 s on 32 vCPUs (Intel Xeon)."]}}